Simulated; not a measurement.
{"formula": "Sr2InGe2", "space_group": "P4/mbm", "property": "optical response and colour of a metal", "method": {"name": "r²SCAN", "program": "dft", "known_error": "In our tests on 21 metals, its reflectance near 633 nm missed the measured one by 4 percentage points in the median, but by 19 to 28 in copper, TiN and AuAl₂, and in an earlier test by 38 in VN."}, "notes": ["The spectrum is that of independent particles, without local fields or spin–orbit coupling. The free electrons' damping isn't calculated, but taken as 0.1 eV. The transitions between bands are smeared by 0.1 eV, and their lifetimes, which would smooth peaks and dips, are left out.", "A reflectance is a flat surface's at normal incidence, and the colour is that of its mirror reflection in daylight. They and ε are means over polarisations. The film is free-standing and has that mean ε, and the sunlight is AM1.5G. The sphere is far smaller than the wavelength, and a value for a range is a mean over photon energy. The dip is the lowest clear local minimum from 390 to 750 nm, and its place is only rough.", "The lowest plasmon is taken as the first energy at which ε₁ rises through zero with an ε₂ under 2, or under 5 if that zero is sharp. The strongest peak of energy loss can lie far higher. Over 8 eV ε₁ often grazes zero, so the plasmon can be many eV wide, and another zero could have counted. Its energy hasn't been tested against measurement."], "structure": {"cell": {"a": 7.541, "c": 4.808}, "sites": [["Sr", "4g", 0.1762, 0.6762, 0], ["In", "2b", 0, 0, 0.5], ["Ge", "4h", 0.3808, 0.8808, 0.5]], "relaxed_in": "r²SCAN", "starting_structure": "a calculated one from the Alexandria database"}, "values": {"unscreened_plasma_energy_of_free_electrons_eV": 3.28, "least_unscreened_plasma_energy_over_polarisations_eV": 2.66, "polarisation_of_plasmon_and_onset": "across c", "lowest_plasmon_eV": 11.86, "interband_onset_eV": null, "reflectance_percent": {"450 nm": 47, "550 nm": 50, "633 nm": 52, "650 nm": 52}, "permittivity_at_633_nm": {"ε1": -1.0, "ε2": 19}, "dip_in_reflectance": {"wavelength_nm": 400, "reflectance_percent": 41}, "interband_ε2": {"0.5 eV": 29, "0.75 eV": 34, "1 eV": 26, "1.25 eV": 22, "1.5 eV": 19, "2 eV": 19, "3 eV": 9.6, "5 eV": 5.7}, "plasmonic_quality_−ε1/ε2_at_633_nm": 0.05, "colour_CIELAB": {"L*": 76, "a*": 0, "b*": 3, "C*": 3}, "sunlight_absorbed_by_an_opaque_piece_percent": 48, "daylight_through_a_10_nm_film_percent": 26, "width_of_hyperbolic_range_eV": 0.0, "absorption_of_a_small_sphere_in_water_um2_per_um3": {"400 to 700 nm": 18, "700 to 1350 nm": 7.1}, "mean_interband_ε2_from_800_to_2500_nm": 26}, "ground_state": {"method": "r²SCAN", "program": "dft", "energy_above_hull_meV_per_atom": 56, "magnetic_order": "none"}, "notes_on_the_results": {"notes": ["The free electrons' plasma energy is 3.28 eV (3.6 across c and 2.7 along c). The plasmon is given for light polarised across c, where the crystal conducts best. That polarisation's ε₁ first rises through zero at 0.66 eV, but with an ε₂ of 34 that is too damped to count as a plasmon. The lowest zero that is sharp, or has little loss, is the plasmon at 11.86 eV.", "Up to 8 eV, the mean ε₂ of the transitions between bands has a local peak of 34 at 0.8 eV. For light polarised across c, the ε₂ of the transitions between bands is already over 1 at 0.3 eV, the lowest energy that is looked at, so no onset is given. A clear window, in which it stays under 1 just above the plasmon, is looked for only where the plasmon lies under 5 eV.", "At 633 nm, by axis, ε is −2.8 + 24i across c and 2.5 + 9.9i along c. Depending on the polarisation, it reflects 59% across c and 38% along c, a contrast of 21 points.", "Between 0.5 and 5 eV, a small sphere of it in water absorbs with its most prominent peak at 3.00 eV, where its cross-section for each volume is 28 μm² per μm³ and ε is 2.2 + 5.6i for the polarisation that absorbs most. By 5 eV that cross-section has risen further, to 106. The sphere's plasmon needs ε₁ near −3.5 and a small ε₂.", "From 1.80 eV to 5.35 eV, ε₁ is negative for one polarisation and positive for another, and that is the widest of several such stretches. But to count as hyperbolic it has to be larger in size than ε₂ in both, and no such range is 0.05 eV wide. Within that stretch it comes nearest at 3.88 eV, where ε is −6.6 + 7.9i across c and 5.7 + 6.9i along c."]}, "run_times": {"this_property": ["r²SCAN single point with independent-particle optics (10 atoms, 216 k-points, 157 bands, k·p interpolation between the k-points): 1.9 min on 4 vCPUs (AMD EPYC)."]}}